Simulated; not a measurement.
{"formula": "ScNiIrSi3", "space_group": "I4/mmm", "property": "Bader charges", "method": {"name": "r²SCAN, with Bader's analysis of the density", "program": "our DFT code", "known_error": "In our tests on over 100 crystals, our DFT code's and VASP's mean charges of an element differed by 0.01 e in the median, and by about 0.3 e at most, in perchlorates, where our DFT code's match a calculation with all the electrons."}, "notes": ["Sites are numbered by element in the order of the structure's list, and are given only where an element's atoms differ by 0.05 e or more.", "A Bader charge is not an oxidation state: in a salt it's usually smaller, and in an alloy it also counts how the atoms share the space.", "Our own script averages the atoms' charges, and gives any maximum of the density on a bond between two like atoms of a non-metal or metalloid to those atoms.", "Electrons between the atoms, as in an electride, count as an atom's unless the density has a maximum there.", "The values leave out spin–orbit coupling."], "structure": {"cell": {"a": 3.926, "c": 23.344}, "sites": [["Sc", "4e", 0, 0, 0.1464], ["Ni", "4e", 0, 0, 0.4027], ["Ir", "4d", 0, 0.5, 0.25], ["Si", "4e", 0, 0, 0.3077], ["Si", "8g", 0, 0.5, 0.0507]], "relaxed_in": "r²SCAN", "starting_structure": "a calculated one, made by putting other elements into a structure from the Materials Project or the Crystallography Open Database and relaxing it with the learned potential PET-OMat"}, "values": {"mean_charges_e": {"Sc": 1.66, "Ni": -1.2, "Ir": -1.66, "Si": 0.4}, "charges_of_unlike_sites_e": {"Si1": 0.98, "Si2": 0.12}, "mean_basin_volumes_Å3": {"Sc": 10.9, "Ni": 15.7, "Ir": 20.9, "Si": 14.2}}, "ground_state": {"method": "r²SCAN", "program": "our DFT code", "energy_above_hull_meV_per_atom": 37, "magnetic_order": "none"}, "run_times": {"this_property": ["Our DFT code, r²SCAN single point with Bader charges (12 atoms, 675 k-points): 54 s on 4 vCPUs (AMD EPYC)."]}}